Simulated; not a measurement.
{"material": "amorphous SiO₂/largely crystalline HfO₂ with an oxide layer of P, at 3.6×10¹⁴ cations/cm²", "family": "thinner and thicker dipole layers between amorphous silica and largely crystalline hafnia", "design": {"dopant": "P", "codopant": null, "share": 50, "cations": 4}, "added_cations_1e14_per_cm2": {"P": 3.63}, "method": "Learned potentials made this structure. NEP89 quenched the two films, and PET-MAD relaxed them, and then, with every mass set to 25 u, melted the middle of the stack at 5000 K, held it at 3200 K for 4.5 ps, cooled it to 1400 K in 9 ps and then to 100 K, and relaxed it. r²SCAN at 500 eV (PAW, Γ point, dipole correction) then relaxed it for up to 12 steps, towards 0.12 eV/Å. Atoms tagged 0 stayed where the potentials put them, and those tagged 2 moved as one body. The undoped stacks' and crystalline oxides' values were calculated beforehand in the DFT code, with the same PAW files. A threshold shift is the vacuum step of a blank, which is the same stack with a layer of HfO₂, less this stack's. In trials with P alone, at eight cations a cell, no chain of bonds joined the silica to the hafnia in 3 of 16 cells. The shift of such a cell is that of two separate faces with the oxide between them, and not of a bonded gate stack. The blank's layer has as many cations as this one. What HSE06 adds to the blank is taken from a blank with eight. No cell was tested for whether bonds still join the silica to the hafnia.", "check_against_measurements": "At this dose the method failed its check. With La, Al and Y, mean shifts from the blank were 0.165 V off, where predicting no shift gives 0.166, though the three came out in the measured order. From the stack with no layer, which wasn't the check's zero, they were 0.05 V off. The measured values were interpolated or scaled from other doses, and the other elements and quantities are unchecked at this one. No measured shift was compared for P.", "limits": "There is no silicon channel, gate metal or fixed charge, and the layer was put at the interface by hand. The potentials have no explicit long-range electrostatics. PET-MAD's energies favour large dipoles more than r²SCAN's do, so it probably exaggerates differences between layers. The slab's free faces can set its gap. The melt's height is fixed by an assumed volume for each oxide, which the added thickness mostly repeats.", "note": "This is one small glass. Its step scatters from glass to glass by 0.6 to 1.2 V, depending on the layer, so only the mean of many is a prediction. A state's shares are as the DFT code divides it among the atoms, and another division would give other shares.", "zero_of_the_shifts": "The blank only adds HfO₂ to HfO₂, which should shift nothing, yet its vacuum step lies 0.21 ± 0.05 V from that of the stack with no layer, for an unknown cause. So the zero of these shifts is unsure by about that much, and those from the blank were mostly more negative than the measured ones.", "threshold_shift_of_all_cells_V": {"mean": -0.43, "standard_error": 0.091, "cells": 123, "mean_from_the_stack_with_no_layer": -0.207}, "r2SCAN": {"vacuum_step_hafnia_less_silica_eV": -1.56, "slab_gap_eV": 4.043, "highest_filled_state_shares": {"O": 0.94, "Si": 0.0, "Hf": 0.01, "P": 0.05}, "lowest_empty_state_shares": {"O": 0.4, "Si": 0.0, "Hf": 0.6, "P": 0.0}, "threshold_shift_V": -0.915, "largest_force_left_eV_per_angstrom": 0.118, "dopants": {"P": {"effective_coordination_number": 3.95, "oxygen_bond_angstrom": 1.533, "share_of_its_oxygens_on_Si": 0.31, "share_of_its_oxygens_on_Hf": 0.62}}, "Si_O_Si_bridges": 44, "oxygens_on_one_Si": 8, "O_O_bonds": 0}, "structure_from_the_learned_potentials": {"cell_angstrom": [10.5, 10.5, 29.0], "elements": "O O O O O O Si Si Si O O O Si O Si Si Si Si O O O O O Si O O O Si O O Si O O O Si O O O Si O O Si O O O O O Si Si O Si O O O O O Si O O Si O Si O Si Si Si O O Si O O O O Hf Hf O Hf Hf O O Hf O O O Hf O O O O O O O Hf O Hf O O O O O Hf Hf O O O Hf Hf Hf O Hf O Hf O O O Hf O Hf O O O O O Hf O O O O O Hf O O Hf O Hf O O O Hf O O Hf Hf O P O O P O O O O O O P P O O", "tags": "11001100000011010001100001110101101101101100000100001011100001010101011112222112122221212122212121222122211211112112121221211112221211111111221211111111111111", "positions_angstrom": [[0.895, 5.663, 11.815], [3.492, 5.717, 11.097], [2.245, 6.961, 6.209], [9.739, 0.756, 5.422], [0.738, 1.49, 11.312], [7.136, 10.35, 10.396], [4.377, 3.445, 6.99], [8.325, 4.834, 6.771], [2.793, 5.748, 7.137], [3.972, 4.904, 6.358], [1.731, 2.239, 9.06], [9.006, 8.667, 5.75], [3.571, 9.408, 11.398], [3.33, 9.229, 15.042], [6.05, 4.673, 8.999], [7.926, 0.457, 11.704], [5.438, 9.182, 6.827], [8.047, 7.608, 6.547], [8.058, 1.578, 7.193], [2.358, 3.463, 11.448], [3.661, 8.128, 10.413], [2.16, 9.079, 7.96], [0.265, 2.458, 6.999], [9.608, 6.411, 8.782], [4.755, 3.789, 8.551], [6.844, 4.095, 10.367], [4.37, 8.978, 12.739], [0.543, 10.406, 11.341], [3.973, 8.956, 6.151], [9.025, 4.327, 12.089], [6.451, 1.424, 7.071], [7.785, 2.091, 11.721], [4.479, 4.388, 15.019], [10.213, 9.863, 7.63], [10.096, 5.002, 11.139], [0.114, 3.827, 10.153], [1.187, 9.284, 5.552], [5.551, 6.139, 9.559], [7.634, 4.701, 14.69], [9.506, 5.06, 7.883], [9.33, 6.152, 10.322], [2.37, 4.994, 11.969], [5.422, 9.258, 8.47], [1.712, 4.614, 7.609], [3.032, 2.526, 6.877], [6.487, 8.022, 6.42], [5.645, 2.652, 6.359], [4.039, 6.651, 9.889], [9.346, 2.083, 6.333], [3.34, 6.514, 8.45], [2.411, 8.58, 6.424], [6.914, 4.845, 7.618], [7.129, 10.465, 12.998], [8.411, 7.38, 8.156], [0.441, 9.538, 10.013], [9.478, 10.379, 11.867], [1.267, 2.745, 10.504], [0.404, 7.352, 8.553], [8.251, 6.157, 5.834], [1.647, 2.975, 7.631], [6.047, 0.08, 6.267], [4.487, 8.388, 14.222], [5.942, 1.275, 8.604], [7.545, 3.695, 11.824], [10.173, 9.781, 6.008], [5.733, 10.462, 9.557], [8.738, 3.546, 5.849], [4.454, 0.041, 10.593], [0.667, 8.96, 8.573], [6.909, 4.327, 13.241], [2.042, 9.856, 11.868], [2.516, 5.766, 15.921], [6.693, 5.608, 15.747], [2.014, 4.29, 22.045], [9.011, 4.283, 22.051], [0.262, 0.148, 21.754], [0.268, 6.873, 23.147], [7.501, 8.229, 19.36], [7.217, 9.493, 17.88], [7.265, 5.399, 21.767], [10.472, 9.277, 16.288], [7.265, 0.15, 21.76], [5.517, 5.729, 23.578], [0.247, 2.87, 21.562], [3.764, 1.62, 23.146], [3.305, 3.384, 17.776], [2.012, 0.48, 23.564], [6.834, 4.368, 17.835], [5.511, 2.918, 23.531], [2.154, 4.079, 19.959], [2.022, 8.173, 23.51], [3.781, 8.122, 21.558], [0.259, 1.621, 23.146], [10.27, 2.864, 17.379], [3.772, 6.875, 23.146], [7.704, 1.823, 18.054], [9.018, 8.17, 23.524], [5.288, 4.002, 19.992], [2.018, 5.733, 23.57], [2.006, 2.92, 23.513], [5.518, 9.535, 22.042], [0.341, 6.945, 19.501], [9.014, 0.475, 23.571], [3.767, 0.15, 21.752], [5.522, 8.171, 23.521], [6.163, 0.532, 17.561], [7.564, 9.666, 14.677], [5.517, 4.284, 22.054], [1.475, 1.595, 19.358], [3.577, 2.55, 19.497], [8.959, 6.854, 19.677], [2.795, 5.249, 17.842], [5.509, 0.475, 23.569], [8.95, 3.825, 19.9], [2.622, 6.704, 19.327], [7.262, 1.621, 23.153], [2.108, 9.469, 19.928], [9.013, 9.534, 22.044], [6.877, 6.858, 17.974], [9.02, 5.728, 23.575], [3.772, 2.871, 21.565], [0.669, 5.329, 18.354], [3.769, 5.397, 21.761], [0.332, 10.358, 19.259], [5.867, 8.67, 14.951], [5.375, 1.583, 19.158], [4.23, 0.427, 16.746], [9.005, 2.918, 23.529], [7.26, 2.868, 21.568], [2.016, 9.539, 22.038], [9.068, 9.61, 19.976], [0.264, 5.396, 21.76], [3.674, 8.339, 19.453], [0.372, 8.448, 18.196], [8.913, 1.808, 16.388], [7.041, 0.807, 15.797], [1.802, 10.209, 16.602], [9.476, 0.113, 15.15], [0.299, 3.399, 19.154], [5.543, 8.96, 19.886], [0.262, 8.12, 21.561], [7.27, 6.875, 23.153], [7.01, 3.147, 19.414], [7.271, 8.119, 21.563], [6.267, 5.662, 17.264], [8.919, 5.82, 14.577], [4.1, 6.818, 14.271], [9.226, 7.337, 14.659], [8.266, 3.378, 15.318], [3.601, 8.666, 17.463], [8.666, 8.081, 15.955], [2.563, 5.063, 13.558], [0.218, 7.68, 14.836], [8.527, 8.082, 13.538], [3.497, 5.433, 14.753], [3.261, 9.795, 16.476], [9.901, 0.256, 17.597], [4.76, 5.822, 17.485]]}, "structure_after_r2SCAN": {"cell_angstrom": [10.5, 10.5, 29.0], "elements": "O O O O O O Si Si Si O O O Si O Si Si Si Si O O O O O Si O O O Si O O Si O O O Si O O O Si O O Si O O O O O Si Si O Si O O O O O Si O O Si O Si O Si Si Si O O Si O O O O Hf Hf O Hf Hf O O Hf O O O Hf O O O O O O O Hf O Hf O O O O O Hf Hf O O O Hf Hf Hf O Hf O Hf O O O Hf O Hf O O O O O Hf O O O O O Hf O O Hf O Hf O O O Hf O O Hf Hf O P O O P O O O O O O P P O O", "tags": "11001100000011010001100001110101101101101100000100001011100001010101011112222112122221212122212121222122211211112112121221211112221211111111221211111111111111", "positions_angstrom": [[0.833, 5.627, 11.747], [3.459, 5.77, 11.119], [2.245, 6.961, 6.209], [9.739, 0.756, 5.422], [0.81, 1.447, 11.349], [7.247, 10.276, 10.289], [4.377, 3.445, 6.99], [8.325, 4.834, 6.771], [2.793, 5.748, 7.137], [3.972, 4.904, 6.358], [1.731, 2.239, 9.06], [9.006, 8.667, 5.75], [3.632, 9.316, 11.429], [3.243, 8.569, 15.094], [6.05, 4.673, 8.999], [8.005, 0.331, 11.638], [5.438, 9.182, 6.827], [8.047, 7.608, 6.547], [8.058, 1.578, 7.193], [2.353, 3.482, 11.358], [3.667, 8.143, 10.328], [2.16, 9.079, 7.96], [0.265, 2.458, 6.999], [9.608, 6.411, 8.782], [4.755, 3.789, 8.551], [6.814, 4.013, 10.355], [4.298, 8.634, 12.746], [0.627, 10.361, 11.368], [3.973, 8.956, 6.151], [8.925, 4.313, 12.083], [6.451, 1.424, 7.071], [7.868, 1.96, 11.645], [4.214, 3.863, 14.9], [10.213, 9.863, 7.63], [10.015, 4.949, 11.125], [0.018, 3.727, 10.188], [1.187, 9.284, 5.552], [5.555, 6.123, 9.587], [7.534, 4.175, 14.734], [9.506, 5.06, 7.883], [9.284, 6.114, 10.301], [2.316, 4.992, 11.911], [5.422, 9.258, 8.47], [1.712, 4.614, 7.609], [3.032, 2.526, 6.877], [6.487, 8.022, 6.42], [5.645, 2.652, 6.359], [4.04, 6.648, 9.882], [9.346, 2.083, 6.333], [3.34, 6.514, 8.45], [2.411, 8.58, 6.424], [6.914, 4.845, 7.618], [7.188, 10.242, 12.882], [8.411, 7.38, 8.156], [0.51, 9.546, 10.013], [9.559, 10.291, 11.886], [1.239, 2.71, 10.499], [0.404, 7.352, 8.553], [8.251, 6.157, 5.834], [1.647, 2.975, 7.631], [6.047, 0.08, 6.267], [4.475, 7.959, 14.191], [5.942, 1.275, 8.604], [7.519, 3.541, 11.786], [10.173, 9.781, 6.008], [5.788, 10.437, 9.556], [8.738, 3.546, 5.849], [4.601, -0.047, 10.714], [0.667, 8.96, 8.573], [6.84, 3.93, 13.255], [2.116, 9.809, 11.889], [2.505, 5.463, 15.897], [6.518, 4.938, 15.815], [1.847, 3.488, 22.108], [8.844, 3.482, 22.114], [0.096, -0.653, 21.816], [0.101, 6.072, 23.21], [7.331, 7.58, 19.401], [7.008, 8.911, 17.994], [7.099, 4.597, 21.829], [10.365, 8.734, 16.312], [7.099, -0.652, 21.823], [5.35, 4.928, 23.64], [0.08, 2.068, 21.625], [3.597, 0.819, 23.209], [3.048, 2.767, 17.793], [1.846, -0.321, 23.626], [6.765, 3.785, 17.962], [5.344, 2.116, 23.594], [1.986, 3.354, 20.054], [1.856, 7.372, 23.572], [3.615, 7.321, 21.621], [0.092, 0.82, 23.208], [10.216, 2.248, 17.373], [3.606, 6.074, 23.209], [7.578, 1.234, 18.022], [8.851, 7.369, 23.586], [5.114, 3.268, 20.028], [1.852, 4.932, 23.632], [1.839, 2.118, 23.575], [5.351, 8.734, 22.105], [0.184, 6.298, 19.5], [8.847, -0.326, 23.634], [3.6, -0.652, 21.814], [5.356, 7.37, 23.584], [6.055, -0.058, 17.473], [7.585, 9.263, 14.483], [5.35, 3.483, 22.117], [1.265, 0.884, 19.383], [3.5, 1.966, 19.513], [8.814, 6.176, 19.642], [2.616, 4.651, 17.728], [5.342, -0.327, 23.632], [8.822, 3.06, 19.956], [2.517, 6.02, 19.25], [7.095, 0.82, 23.216], [1.9, 8.692, 19.994], [8.846, 8.733, 22.107], [6.703, 6.279, 17.961], [8.854, 4.926, 23.638], [3.605, 2.069, 21.628], [0.544, 4.663, 18.385], [3.603, 4.596, 21.824], [0.166, 9.672, 19.317], [5.865, 8.337, 14.844], [5.234, 0.925, 19.092], [4.133, -0.103, 16.604], [8.838, 2.117, 23.592], [7.093, 2.067, 21.631], [1.849, 8.738, 22.101], [8.912, 8.888, 20.034], [0.097, 4.594, 21.823], [3.527, 7.648, 19.507], [0.226, 7.798, 18.177], [8.848, 1.251, 16.383], [7.03, 0.233, 15.763], [1.709, 9.616, 16.62], [9.473, -0.375, 15.122], [0.187, 2.714, 19.184], [5.391, 8.198, 19.987], [0.095, 7.319, 21.624], [7.103, 6.074, 23.216], [6.89, 2.45, 19.449], [7.105, 7.318, 21.626], [6.141, 5.022, 17.332], [8.753, 5.346, 14.683], [4.28, 6.348, 14.282], [9.108, 6.846, 14.68], [8.194, 2.842, 15.31], [3.562, 8.209, 17.569], [8.513, 7.653, 15.909], [2.434, 4.987, 13.508], [0.104, 7.11, 14.901], [8.508, 7.568, 13.482], [3.432, 5.076, 14.7], [3.174, 9.234, 16.486], [9.734, -0.374, 17.648], [4.634, 5.1, 17.55]]}, "run_times": ["melt and quench of 2 cells with the learned potential PET-MAD, 64 runs (158 atoms): 2,179 to 6,415 s each on 4 vCPUs (AMD EPYC, Intel Xeon).", "r²SCAN relaxation, 128 runs (158 atoms): 103 to 735 s each on 16 vCPUs (AMD EPYC, Intel Xeon).", "HSE06 single point, 4 runs (158 atoms): 361 to 470 s each on 16 vCPUs (AMD EPYC)."]}